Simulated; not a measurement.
{"property": "XPS core-level shifts at a defect", "host": "Hf₀.₅Zr₀.₅O₂ in hafnia's polar orthorhombic form, with Hf and Zr in alternate (001) planes", "formula": "HfZrO4", "space_group": "Pc", "defect": "F on a site of O next to a vacancy of Zr", "symbol": "F_O–v_Zr(-1)", "charge": -1, "series": ["Core-level shifts of F in Hf₀.₅Zr₀.₅O₂ in hafnia's polar orthorhombic form, with Hf and Zr in alternate (001) planes", "Core-level shifts of the host's atoms around a guest on a site of O next to a vacancy of Zr in Hf₀.₅Zr₀.₅O₂ in hafnia's polar orthorhombic form, with Hf and Zr in alternate (001) planes"], "method": "Every value is calculated by DFT, and not measured, in the plane-wave PAW program VASP 6.6.1. The cell has 144 sites, on a lattice from r²SCAN in our DFT code, with one mean-value k-point, a cutoff of 410 eV and the PAW files F, Hf_sv_GW, O and Zr_sv. The start is the lowest state of this charge in an earlier search of many sites, shapes and spins, in r²SCAN and HSE06. Its relaxation is in the meta-GGA r²SCAN, as a closed shell. That state's bonds, charges and core levels are used to choose at most three atoms, within 5.5 Å of the defect. On that structure, r²SCAN, the screened hybrid HSE06 and the GGA PBEsol give each one's binding energy as the difference of two total energies (ΔSCF), without and with a whole core hole. Its electron leaves the cell, the valence electrons relax, and the atoms and the other core electrons are held. The hole has no spin, and there is no spin–orbit coupling. Such an energy holds a constant of the PAW file, so only its shift is given, from a reference in the same supercell. Our own code aligns each cell with the perfect one by its far atoms' core levels, and takes out the potential of a charged defect's images, as Kumagai and Oba's point charges (Phys. Rev. B 89, 195205) in the crystal's calculated static permittivity. Bader charges are from critic2, with the smooth valence density summed in the whole density's basins, so they can differ from all-electron ones. The warm-ups start from neutral atoms' density, which in a charged cell draws a harmless warning from VASP's mixer (BRMIX).", "definitions": "A positive shift is to a higher binding energy. It's that between two peaks of one sample, with one Fermi level, in the limit of few defects. A defect that moves the Fermi level also moves all the peaks together, which isn't counted. A charged defect's own potential is counted, with no screening by free carriers or by a nearby defect of the other sign. The initial-state part is from the Kohn–Sham core level in the ground state, and the screening part is the rest, which is negative where the electrons screen the hole better than at the reference. The final state is the one that an SCF with a closed shell reached, and there are no satellites, widths or intensities. Few atoms lie beside a dilute defect, so a shift doesn't show that its peak could be seen. A small v is a vacancy.", "lab_check": "This method missed its lab check, whose mark was a mean miss of 25%. On 36 shifts of a host's atom with one or two known bonds changed, r²SCAN's mean miss was 0.63 eV, or 56% of the measured shifts' mean size (59% in HSE06 and 52% in PBEsol). Of the 34 that were measured at 0.3 eV or more, it gave 33 the right sign and 1 almost no shift, but it gave the smaller shift of Si–H in silicon the wrong sign. All are lines of O, C, Si, Ge or As, so no metal's line was checked, and none was measured at a lone defect in a bulk crystal. They are of the same bond at a surface, at an interface or in a film, where its strain, screening and charge differ. Our shift was too large in 13 of the 14 where our defect was charged (mostly O–H), and too small in 15 of the 22 where it was neutral. On 6 shifts between two forms of a guest, mostly in heavily doped or implanted samples, r²SCAN's mean miss was 2.55 eV (89%), with every sign right. Most of that miss is from two shifts in SiO₂ between forms of opposite charge, which it made about 2.5 times too large.", "known_error": "In our tests in r²SCAN, a cell about twice as large moved 35 shifts at 16 charged defects by a mean 0.02 eV (1.5% of their mean size) and at most 0.08, and 12 shifts at 6 neutral ones by a mean 0.04 eV (6%) and at most 0.15, at a deep defect in silicon. A cutoff of 600 eV with harder PAW files for the light elements moved 20 shifts by a mean 0.01 eV (0.7%). Like atoms' core levels in the perfect cells differ by up to 0.04 eV, and mostly by under 0.01, so a shift of under 0.1 eV means little. Searching 61 defects again, with three times the random moves, found a lower state at 7 of their 183 stable charges (4%).", "notes": ["In our tests on a few gas molecules, this PAW file for Hf, with its frozen core, made Hf 4f shifts from the HfO₂ molecule's line about 0.3 eV (19%) larger than all-electron ΔSCF's in PySCF."], "lines": [{"line": "F 1s", "atom": "F1", "which": "the defect's own F", "neighbours_in_r²SCAN": "2 Hf at 2.06 to 2.13 Å and 3 O at 2.61 to 2.66 Å", "Bader_charge_in_r²SCAN_e": -0.76, "against": "the line of F_O(+1) in the same crystal", "shift_eV": {"r²SCAN": -1.05, "HSE06": -1.08, "PBEsol": -0.99}, "agreement_between_methods": "The three methods agree on the sign. They span 0.09 eV, or 9% of their mean size.", "parts_in_r²SCAN_eV": {"initial_state": -1.1, "screening": 0.05}, "alignment_and_images_included_in_r²SCAN_eV": -0.48, "reference_sites_in_r²SCAN": [{"neighbours": "2 Hf at 2.14 to 2.28 Å, 1 Zr at 2.32 Å and 5 O at 2.49 to 2.73 Å", "Bader_charge_e": -0.81}]}, {"line": "O 1s", "atom": "O2", "which": "the O whose bonds the defect changes most, or one of several such, which is on or near a site of its own, 1.7 Å from the nearest part of the defect", "neighbours_in_r²SCAN": "1 O at 1.49 Å and 1 Hf at 2.12 Å", "Bader_charge_in_r²SCAN_e": -0.63, "against": "the line of O on the same kind of site in the perfect crystal", "shift_eV": {"r²SCAN": 1.32, "HSE06": 1.39, "PBEsol": 1.21}, "shift_from_the_mean_line_of_all_its_sites_eV": {"r²SCAN": 1.1, "HSE06": 1.15, "PBEsol": 0.99}, "agreement_between_methods": "The three methods agree on the sign. They span 0.18 eV, or 14% of their mean size.", "parts_in_r²SCAN_eV": {"initial_state": 1.08, "screening": 0.24}, "alignment_and_images_included_in_r²SCAN_eV": -0.34, "reference_sites_in_r²SCAN": [{"share": 0.25, "neighbours": "2 Hf at 2.12 to 2.24 Å and 2 Zr at 2.15 to 2.26 Å", "Bader_charge_e": -1.34, "shift_from_the_mean_eV": 0.21}, {"share": 0.25, "neighbours": "2 Hf at 2.13 to 2.25 Å and 2 Zr at 2.13 to 2.26 Å", "Bader_charge_e": -1.34, "shift_from_the_mean_eV": 0.23}, {"share": 0.25, "neighbours": "2 Hf at 2.04 to 2.13 Å and 1 Zr at 2.17 Å", "Bader_charge_e": -1.32, "shift_from_the_mean_eV": -0.22}, {"is_this_atom's": true, "share": 0.25, "neighbours": "2 Zr at 2.04 to 2.16 Å and 1 Hf at 2.13 Å", "Bader_charge_e": -1.32, "shift_from_the_mean_eV": -0.22}]}, {"line": "Hf 4f", "atom": "Hf4", "which": "the Hf whose bonds the defect changes most, or one of several such, which is on or near a site of its own, 2.1 Å from the nearest part of the defect", "neighbours_in_r²SCAN": "6 O at 2.05 to 2.24 Å and 1 F at 2.13 Å", "Bader_charge_in_r²SCAN_e": 2.66, "against": "the line of Hf in the perfect crystal", "shift_eV": {"r²SCAN": -0.1, "HSE06": -0.11, "PBEsol": -0.1}, "agreement_between_methods": "The three methods don't settle the sign, as at least one is within 0.1 eV of zero. They span 0.01 eV, or 10% of their mean size.", "parts_in_r²SCAN_eV": {"initial_state": -0.14, "screening": 0.04}, "alignment_and_images_included_in_r²SCAN_eV": -0.34, "reference_sites_in_r²SCAN": [{"neighbours": "7 O at 2.04 to 2.25 Å", "Bader_charge_e": 2.66}]}], "structure_in_r²SCAN": {"shape": "One F lies on a 3-fold site of O, with 2 Hf at 2.06 to 2.13 Å and 3 O at 2.61 to 2.66 Å. A 7-fold site of Zr is empty, 2.41 Å from the F. Of the host's other atoms, these have drawn together: O–O from 2.73 to 1.49 Å. Of the host's other atoms, these have drawn apart: Zr–O from 2.16 to 3.22 Å. The site of O that holds F is of kind 3 of 4, which has 2 Hf at 2.04 to 2.13 Å and 1 Zr at 2.17 Å in the perfect crystal.", "largest_force_eV_per_Å": 0.03, "triplet_above_the_closed_shell_at_this_structure_and_k_point_eV": 3.06, "nearest_and_most_shifted_atoms": {"columns": "atom, x, y and z (Å from the defect's middle), Bader charge (e), and initial-state shift (eV; F 1s, Hf 4f, O 1s and Zr 3d) from its own site in the perfect crystal, or for one of the defect's own atoms from its reference", "rows": ["F1 -0.286 -0.513 1.053 -0.76 -1.10", "O2 0.231 -0.925 -1.907 -0.63 +1.08", "Hf3 0.662 -2.273 1.534 +2.67 +0.11", "Hf4 -2.047 0.594 1.520 +2.66 -0.14", "O5 -1.235 -0.692 -1.972 -0.77 +1.88", "O6 1.790 1.558 0.283 -1.25 -0.94", "O7 -1.029 1.924 0.340 -1.27 -0.70", "O8 -0.932 2.025 -2.445 -1.28 -0.83", "O9 2.005 1.679 -2.451 -1.25 -0.78", "O10 -1.526 -0.453 3.345 -1.32 -0.22", "O11 -2.854 -1.130 0.737 -1.33 -0.07", "O12 2.294 -1.182 0.770 -1.31 +0.03", "O13 1.113 -1.207 3.315 -1.32 -0.10", "O14 -0.930 -3.144 0.265 -1.35 +0.08", "O15 -0.755 1.885 2.813 -1.33 -0.24", "O16 -0.751 -3.184 2.789 -1.34 -0.10", "Zr17 -2.269 2.815 -1.050 +2.67 -0.36", "Zr18 2.883 2.825 -1.029 +2.67 -0.46"]}, "references": {"F_O(+1)": "One F lies on a 3-fold site of O, with 2 Hf at 2.14 to 2.28 Å, 1 Zr at 2.32 Å and 5 O at 2.49 to 2.73 Å. The site of O that holds F is of kind 3 of 4, which has 2 Hf at 2.04 to 2.13 Å and 1 Zr at 2.17 Å in the perfect crystal."}, "primitive_cell_Å": ["0.0000 5.0511 0.0000", "-0.0077 0.0000 5.0781", "5.2654 0.0000 -0.0080"], "supercell_matrix": [[-2, 1, -1], [1, -2, -1], [-1, -2, 1]], "nearest_image_Å": 12.5}, "run_times": ["r²SCAN relaxation in VASP, with core levels and a triplet's single point, 2 runs (143 to 144 atoms): 876 to 971 s each on 16 vCPUs (AMD EPYC).", "r²SCAN relaxation of the perfect cell in VASP, with core levels (144 atoms): 748 s on 16 vCPUs (AMD EPYC).", "r²SCAN single point in VASP, and its Bader charges in critic2, 3 runs (143 to 144 atoms): 203 to 243 s each on 16 vCPUs (AMD EPYC, Intel Xeon).", "r²SCAN single points without a core hole and with each, in VASP, from a semilocal warm-up, 4 runs (143 to 144 atoms): 438 to 1,463 s each on 16 vCPUs (AMD EPYC, Intel Xeon).", "HSE06 single point without a core hole, in VASP, from a semilocal warm-up, 3 runs (143 to 144 atoms): 1,034 to 1,908 s each on 16 vCPUs (AMD EPYC, Intel Xeon).", "HSE06 single point with a core hole, in VASP, from a semilocal warm-up, 9 runs (143 to 144 atoms): 953 to 1,834 s each on 16 vCPUs (AMD EPYC, Intel Xeon).", "PBEsol single points without a core hole and with each, in VASP, from a semilocal warm-up, 4 runs (143 to 144 atoms): 162 to 702 s each on 16 vCPUs (AMD EPYC, Intel Xeon).", "PBEsol single point without a core hole, in VASP, from a semilocal warm-up (144 atoms): 122 s on 16 vCPUs (AMD EPYC)."]}